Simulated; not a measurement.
{"material": "amorphous SiO₂/largely crystalline HfO₂ with an oxide layer of 50% Ge and 50% La", "family": "dipole layers between amorphous silica and largely crystalline hafnia", "design": {"dopant": "Ge", "codopant": "La", "share": 50}, "added_cations_1e14_per_cm2": {"Ge": 3.63, "La": 3.63}, "method": "Learned potentials made this structure. NEP89 quenched the two films, and PET-MAD relaxed them, and then, with every mass set to 25 u, melted the middle of the stack at 5000 K, held it at 3200 K for 4.5 ps, cooled it to 1400 K in 9 ps and then to 100 K, and relaxed it. r²SCAN at 500 eV (PAW, Γ point, dipole correction) then relaxed it for up to 12 steps, towards 0.12 eV/Å. Atoms tagged 0 stayed where the potentials put them, and those tagged 2 moved as one body. The undoped stacks' and crystalline oxides' values were calculated beforehand in the DFT code, with the same PAW files. A threshold shift is the vacuum step of a blank, which is the same stack with a layer of HfO₂, less this stack's.", "check_against_measurements": "This method missed its check: for six elements, differences between mean shifts were 0.32 V off, where 0.25 was allowed and predicting no change gives 0.44. That supports a large change's direction, and not its size. The other quantities are unchecked. No measured shift was compared for Ge.", "limits": "There is no silicon channel, gate metal or fixed charge, and the layer was put at the interface by hand. The potentials have no explicit long-range electrostatics. PET-MAD's energies favour large dipoles more than r²SCAN's do, so it probably exaggerates differences between layers. The slab's free faces can set its gap. The melt's height is fixed by an assumed volume for each oxide, which the added thickness mostly repeats.", "note": "This is one small glass. Its step scatters from glass to glass by 0.6 to 1.2 V, depending on the layer, so only the mean of many is a prediction. A state's shares are as the DFT code divides it among the atoms, and another division would give other shares.", "zero_of_the_shifts": "The blank only adds HfO₂ to HfO₂, which should shift nothing, yet its vacuum step lies 0.26 ± 0.05 V from that of the stack with no layer, for an unknown cause. So the zero of these shifts is unsure by about that much, and those from the blank were mostly more negative than the measured ones.", "threshold_shift_of_all_cells_V": {"mean": -0.325, "standard_error": 0.071, "cells": 128, "mean_from_the_stack_with_no_layer": -0.06}, "r2SCAN": {"vacuum_step_hafnia_less_silica_eV": -1.315, "slab_gap_eV": 4.183, "highest_filled_state_shares": {"O": 0.95, "Si": 0.0, "Hf": 0.01, "Ge": 0.02, "La": 0.02}, "lowest_empty_state_shares": {"O": 0.47, "Si": 0.01, "Hf": 0.38, "Ge": 0.04, "La": 0.1}, "threshold_shift_V": 0.299, "largest_force_left_eV_per_angstrom": 0.079, "dopants": {"Ge": {"effective_coordination_number": 3.87, "oxygen_bond_angstrom": 1.755, "share_of_its_oxygens_on_Si": 0.23, "share_of_its_oxygens_on_Hf": 0.31}, "La": {"effective_coordination_number": 4.3, "oxygen_bond_angstrom": 2.381, "share_of_its_oxygens_on_Si": 0.28, "share_of_its_oxygens_on_Hf": 0.44}}, "Si_O_Si_bridges": 43, "oxygens_on_one_Si": 10, "O_O_bonds": 0}, "structure_from_the_learned_potentials": {"cell_angstrom": [10.5, 10.5, 30.0], "elements": "O Si O O O Si Si Si Si O O Si O O O O Si O O O O O O Si O Si O O O O O Si O O O O Si O O Si O O Si O Si Si O O O Si Si Si Si O Si Si O Si O O O Si Si O O O O O O O O O O Hf O O O Hf Hf Hf O O O Hf O O O O Hf Hf Hf Hf O Hf Hf O O O O O Hf Hf O O O Hf Hf Hf O O O O O O O Hf O O O O O O O Hf O O Hf Hf Hf O O Hf O O O O Hf O O O O O O Hf Ge O Ge O O O Ge La O O La La Ge O La O O O O O O O", "tags": "1001110111111100000110001101011101111010101110000101000111010000011100012222111221212111111121221122212122212222111211122112121221112211221122121111111111111111111111", "positions_angstrom": [[4.627, 9.635, 12.388], [4.524, 10.298, 6.113], [1.972, 4.996, 6.659], [3.463, 9.954, 15.032], [1.656, 4.914, 10.678], [3.714, 1.373, 11.23], [3.104, 3.962, 7.23], [9.743, 6.139, 13.717], [5.647, 8.813, 11.451], [0.57, 8.307, 10.812], [8.274, 5.438, 13.666], [0.289, 8.697, 12.364], [3.509, 0.23, 10.074], [7.283, 2.967, 10.693], [4.598, 0.019, 7.751], [3.506, 0.895, 5.45], [0.924, 6.164, 7.125], [7.426, 4.479, 6.507], [9.435, 8.549, 8.823], [1.528, 2.451, 14.708], [7.232, 9.131, 11.72], [1.912, 10.171, 7.055], [0.801, 6.593, 8.694], [9.848, 1.529, 6.458], [9.82, 7.652, 13.119], [6.902, 4.649, 14.067], [3.828, 8.836, 5.889], [7.814, 1.087, 12.364], [4.62, 3.964, 6.563], [2.751, 0.956, 12.5], [4.273, 5.021, 11.042], [10.32, 7.391, 9.697], [3.237, 8.404, 8.408], [5.245, 1.735, 11.746], [5.665, 5.218, 13.185], [10.125, 3.33, 11.387], [2.445, 2.843, 15.972], [7.57, 10.186, 7.707], [7.0, 3.135, 13.424], [2.565, 8.672, 6.934], [9.818, 10.06, 12.311], [9.697, 3.078, 6.864], [6.749, 2.286, 12.057], [5.342, 7.292, 11.724], [5.562, 5.733, 11.66], [2.15, 1.126, 6.333], [9.974, 0.565, 7.771], [9.91, 5.659, 6.741], [6.497, 2.114, 7.094], [3.075, 4.299, 10.264], [7.138, 0.727, 6.523], [8.344, 10.287, 11.583], [8.919, 4.444, 7.212], [8.658, 4.427, 8.831], [4.135, 9.626, 9.036], [7.312, 4.29, 9.767], [5.399, 9.054, 9.862], [0.152, 4.842, 11.276], [6.092, 4.233, 8.709], [1.697, 8.981, 13.074], [2.488, 2.455, 7.229], [8.942, 10.105, 8.589], [6.124, 3.7, 7.165], [1.508, 7.546, 6.451], [8.492, 1.073, 5.678], [6.92, 5.485, 10.79], [8.655, 0.193, 10.06], [9.774, 6.098, 10.581], [3.309, 4.565, 8.695], [6.03, 0.002, 5.578], [0.724, 1.404, 5.601], [3.085, 2.724, 10.62], [3.591, 2.845, 22.732], [5.341, 3.962, 23.013], [0.094, 5.372, 22.531], [5.334, 5.333, 24.482], [1.808, 4.078, 20.922], [6.938, 0.372, 20.391], [6.857, 5.431, 20.341], [7.094, 1.379, 24.123], [7.092, 0.122, 22.541], [7.636, 1.852, 19.283], [1.84, 0.082, 24.495], [0.417, 5.729, 16.976], [7.089, 8.096, 22.724], [1.99, 6.612, 20.159], [1.824, 9.536, 20.978], [0.278, 4.653, 18.869], [8.929, 8.555, 18.879], [3.575, 0.024, 20.427], [0.243, 5.812, 20.522], [1.59, 2.95, 18.787], [3.58, 5.373, 22.531], [8.949, 3.278, 18.845], [8.845, 3.96, 23.016], [8.838, 5.335, 24.483], [5.123, 1.294, 20.01], [6.535, 4.814, 15.641], [8.847, 0.083, 24.493], [5.342, 0.083, 24.496], [5.339, 9.213, 23.023], [3.446, 5.27, 20.409], [3.588, 0.121, 22.539], [7.442, 7.369, 15.789], [0.094, 2.846, 22.734], [3.585, 6.624, 24.117], [1.842, 3.963, 23.02], [0.295, 0.284, 20.379], [0.093, 0.123, 22.535], [0.088, 8.097, 22.727], [5.345, 2.526, 24.542], [1.834, 7.776, 24.546], [8.72, 4.439, 20.669], [4.729, 7.38, 14.52], [5.364, 9.363, 20.916], [3.593, 1.376, 24.123], [5.36, 4.202, 20.888], [9.439, 7.259, 20.317], [6.97, 4.413, 18.57], [1.844, 2.525, 24.55], [5.339, 7.773, 24.545], [0.675, 10.364, 15.739], [3.776, 9.404, 18.792], [7.086, 6.626, 24.112], [2.17, 1.314, 19.836], [7.084, 5.372, 22.527], [5.426, 8.23, 19.024], [8.84, 9.214, 23.019], [0.094, 1.374, 24.123], [0.121, 9.695, 18.697], [10.339, 2.218, 19.97], [7.712, 5.884, 17.096], [7.096, 2.847, 22.729], [8.835, 7.776, 24.543], [6.32, 1.467, 16.613], [3.368, 4.093, 18.79], [1.837, 9.214, 23.02], [3.587, 8.096, 22.732], [3.916, 3.453, 15.69], [2.591, 1.822, 17.265], [1.838, 5.334, 24.493], [8.843, 2.526, 24.549], [8.864, 9.915, 20.735], [0.087, 6.628, 24.116], [5.929, 8.156, 15.466], [9.49, 7.069, 17.609], [3.177, 9.936, 13.37], [6.485, 9.747, 14.937], [0.287, 5.257, 12.852], [9.08, 4.475, 17.072], [9.947, 0.725, 16.525], [2.299, 9.302, 16.896], [7.193, 6.946, 18.845], [5.025, 6.607, 20.108], [3.866, 5.761, 15.865], [5.25, 2.667, 18.077], [7.4, 0.39, 15.883], [1.643, 4.102, 16.722], [10.471, 1.999, 13.254], [10.268, 2.105, 17.538], [5.081, 7.786, 17.066], [8.591, 10.142, 17.04], [2.051, 6.91, 16.808], [7.008, 9.492, 18.93], [8.828, 1.26, 15.138], [10.329, 6.1, 15.178]]}, "structure_after_r2SCAN": {"cell_angstrom": [10.5, 10.5, 30.0], "elements": "O Si O O O Si Si Si Si O O Si O O O O Si O O O O O O Si O Si O O O O O Si O O O O Si O O Si O O Si O Si Si O O O Si Si Si Si O Si Si O Si O O O Si Si O O O O O O O O O O Hf O O O Hf Hf Hf O O O Hf O O O O Hf Hf Hf Hf O Hf Hf O O O O O Hf Hf O O O Hf Hf Hf O O O O O O O Hf O O O O O O O Hf O O Hf Hf Hf O O Hf O O O O Hf O O O O O O Hf Ge O Ge O O O Ge La O O La La Ge O La O O O O O O O", "tags": "1001110111111100000110001101011101111010101110000101000111010000011100012222111221212111111121221122212122212222111211122112121221112211221122121111111111111111111111", "positions_angstrom": [[4.581, 9.709, 12.273], [4.524, 10.298, 6.113], [1.972, 4.996, 6.659], [3.509, 10.03, 14.944], [1.779, 5.057, 10.729], [3.687, 1.397, 11.173], [3.104, 3.962, 7.23], [9.764, 6.266, 13.634], [5.634, 8.84, 11.412], [0.609, 8.388, 10.762], [8.37, 5.438, 13.554], [0.26, 8.792, 12.296], [3.461, 0.238, 10.037], [7.288, 3.072, 10.752], [4.598, 0.019, 7.751], [3.506, 0.895, 5.45], [0.924, 6.164, 7.125], [7.426, 4.479, 6.507], [9.435, 8.549, 8.823], [1.914, 2.964, 14.488], [7.208, 9.149, 11.752], [1.912, 10.171, 7.055], [0.801, 6.593, 8.694], [9.848, 1.529, 6.458], [9.741, 7.744, 12.962], [6.95, 4.798, 14.038], [3.828, 8.836, 5.889], [7.718, 1.142, 12.361], [4.62, 3.964, 6.563], [2.705, 0.986, 12.448], [4.39, 4.876, 11.069], [10.346, 7.428, 9.691], [3.237, 8.404, 8.408], [5.195, 1.809, 11.688], [5.747, 5.476, 13.174], [10.283, 3.427, 11.405], [2.705, 3.383, 15.813], [7.57, 10.186, 7.707], [6.841, 3.254, 13.441], [2.565, 8.672, 6.934], [9.799, 10.153, 12.284], [9.697, 3.078, 6.864], [6.687, 2.366, 12.078], [5.157, 7.327, 11.51], [5.583, 5.806, 11.599], [2.15, 1.126, 6.333], [9.974, 0.565, 7.771], [9.91, 5.659, 6.741], [6.497, 2.114, 7.094], [3.116, 4.311, 10.27], [7.138, 0.727, 6.523], [8.296, 10.353, 11.6], [8.919, 4.444, 7.212], [8.658, 4.427, 8.831], [4.135, 9.626, 9.036], [7.313, 4.344, 9.766], [5.454, 9.152, 9.825], [0.263, 4.948, 11.298], [6.092, 4.233, 8.709], [1.663, 9.033, 13.059], [2.488, 2.455, 7.229], [8.942, 10.105, 8.589], [6.124, 3.7, 7.165], [1.508, 7.546, 6.451], [8.492, 1.073, 5.678], [6.945, 5.602, 10.727], [8.61, 0.194, 10.056], [9.824, 6.143, 10.59], [3.309, 4.565, 8.695], [6.03, 0.002, 5.578], [0.724, 1.404, 5.601], [2.997, 2.729, 10.579], [3.821, 3.496, 22.579], [5.571, 4.612, 22.86], [0.324, 6.023, 22.378], [5.565, 5.983, 24.329], [2.039, 4.715, 20.788], [7.149, 0.944, 20.223], [7.09, 6.042, 20.196], [7.324, 2.03, 23.969], [7.322, 0.773, 22.388], [7.868, 2.411, 19.128], [2.07, 0.733, 24.341], [0.629, 6.232, 16.83], [7.319, 8.747, 22.57], [2.225, 7.202, 19.937], [2.053, 10.134, 20.821], [0.527, 5.21, 18.718], [9.142, 9.088, 18.751], [3.816, 0.594, 20.253], [0.496, 6.39, 20.361], [1.838, 3.512, 18.617], [3.81, 6.023, 22.378], [9.181, 3.837, 18.761], [9.075, 4.611, 22.863], [9.068, 5.986, 24.33], [5.345, 1.862, 19.8], [6.711, 5.162, 15.608], [9.077, 0.734, 24.34], [5.572, 0.734, 24.343], [5.569, 9.864, 22.87], [3.687, 5.867, 20.246], [3.818, 0.772, 22.386], [7.753, 7.79, 15.55], [0.324, 3.496, 22.58], [3.815, 7.274, 23.964], [2.072, 4.614, 22.866], [0.52, 0.868, 20.229], [0.323, 0.774, 22.382], [0.318, 8.748, 22.573], [5.575, 3.176, 24.389], [2.064, 8.427, 24.393], [8.958, 5.029, 20.546], [5.155, 7.832, 14.236], [5.591, 9.952, 20.751], [3.823, 2.027, 23.969], [5.586, 4.833, 20.752], [9.666, 7.83, 20.2], [7.187, 4.993, 18.469], [2.074, 3.176, 24.397], [5.569, 8.424, 24.391], [0.865, 11.009, 15.52], [4.003, 9.946, 18.612], [7.316, 7.277, 23.959], [2.394, 1.862, 19.646], [7.314, 6.022, 22.374], [5.659, 8.799, 18.813], [9.07, 9.864, 22.866], [0.324, 2.025, 23.97], [0.332, 10.27, 18.529], [10.595, 2.806, 19.859], [7.938, 6.386, 16.947], [7.326, 3.497, 22.576], [9.065, 8.426, 24.39], [6.479, 1.922, 16.468], [3.588, 4.662, 18.649], [2.067, 9.864, 22.867], [3.817, 8.747, 22.579], [4.169, 4.046, 15.603], [2.837, 2.364, 17.101], [2.068, 5.984, 24.34], [9.073, 3.177, 24.396], [9.092, 10.488, 20.587], [0.318, 7.278, 23.963], [6.257, 8.613, 15.279], [9.752, 7.609, 17.49], [3.171, 9.967, 13.298], [6.72, 10.234, 14.785], [0.402, 5.421, 12.856], [9.28, 4.971, 17.007], [10.129, 1.288, 16.401], [2.342, 9.806, 16.886], [7.454, 7.527, 18.688], [5.26, 7.208, 19.932], [4.034, 6.351, 15.499], [5.498, 3.293, 17.854], [7.601, 0.907, 15.723], [1.828, 4.596, 16.545], [10.86, 2.108, 13.204], [10.481, 2.635, 17.428], [5.397, 8.226, 16.863], [8.804, 10.659, 16.875], [2.219, 7.44, 16.556], [7.232, 10.058, 18.77], [9.007, 1.822, 15.012], [10.308, 6.435, 15.1]]}, "run_times": ["melt and quench of 2 cells with the learned potential PET-MAD, 64 runs (166 atoms): 2,904 to 7,029 s each on 4 vCPUs (AMD EPYC, Intel Xeon).", "r²SCAN relaxation, 128 runs (166 atoms): 100 to 1,535 s each on 16 vCPUs (AMD EPYC, Intel Xeon).", "HSE06 single point, 4 runs (166 atoms): 404 to 807 s each on 16 vCPUs (AMD EPYC, Intel Xeon)."]}